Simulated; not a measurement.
{"formula": "MoFePt6", "space_group": "P4/mmm", "property": "altermagnetism and spin splitting", "method": {"name": "r²SCAN", "program": "dft", "known_error": "Its classing of a given order agreed with a second analysis for all 137 antiferromagnets in our tests, so it is as sure as the calculated order and structure."}, "notes": ["In the calculated order, spins are opposed in half of the Fe–Fe pairs at 3.91 Å and in all at 5.53 Å. The real crystal's pattern can be another.", "The values leave out spin–orbit coupling.", "The remaining notes are on the crystal's structure and ground state.", "r²SCAN puts the magnetic metals Cr, Fe and Co too low in energy beside many of their compounds, so one that has been made can seem unstable, most of all where that element is among its competing phases.", "r²SCAN can give a metal moments that are too large, or that the real one lacks, and can choose the wrong order."], "caution": "The crystal's structure or ground state is in some doubt; see the notes after the results.", "structure": {"cell": {"a": 3.914, "c": 7.821}, "sites": [["Mo", "1a", 0, 0, 0], ["Fe", "1b", 0, 0, 0.5], ["Pt", "1c", 0.5, 0.5, 0], ["Pt", "1d", 0.5, 0.5, 0.5], ["Pt", "4i", 0, 0.5, 0.2488]], "relaxed_in": "r²SCAN", "starting_structure": "a calculated one from the Alexandria database"}, "values": {"is_altermagnet": false, "largest_spin_moment_within_a_sphere_μB": 3.53}, "ground_state": {"method": "r²SCAN", "program": "dft", "energy_above_hull_meV_per_atom": 47, "magnetic_order": "antiferromagnetic"}, "notes_on_the_results": {"notes": ["It isn't an altermagnet, since a translation takes one spin's atoms to the other's, which makes the two spins' bands the same at every k-point. None of the orders that were searched is one.", "The remaining notes are on the crystal's structure and ground state.", "In its magnetic order, a distortion strains the crystal by up to 0.5%, which is averaged out in the structure that is given."]}}